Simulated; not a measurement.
{"formula": "Na3LaTb2S6", "space_group": "C2/m", "property": "Bader charges", "method": {"name": "r²SCAN, with Bader's analysis of the density", "program": "our DFT code", "known_error": "In our tests on ten compounds of lanthanides with 4f in the core, our DFT code's charge on the lanthanide was 0.03 to 0.08 e higher than VASP's, and no other element's differed by more."}, "notes": ["A Bader charge is not an oxidation state: in a salt it's usually smaller, and in an alloy it also counts how the atoms share the space.", "Our own script averages the atoms' charges, and gives any maximum of the density on a bond between two like atoms of a non-metal or metalloid to those atoms.", "The remaining notes are on the crystal's structure and ground state.", "Tb is calculated as trivalent, with its 4f electrons held in the core, so their moment and levels are left out. Its PAW file is pslibrary's, regenerated with an added f projector that was set by agreement with VASP.", "The gap in r²SCAN is usually too narrow, but the 4f levels that are left out, above all Pr's and Tb's, can really lie inside a wide gap, and make the real one narrower still."], "structure": {"cell": {"a": 7.049, "b": 12.21, "c": 7.028, "beta": 109.57}, "sites": [["Na", "2a", 0, 0, 0], ["Na", "4g", 0, 0.3333, 0], ["La", "2d", 0, 0.5, 0.5], ["Tb", "4h", 0, 0.1667, 0.5], ["S", "4i", 0.2326, 0, 0.7326], ["S", "8j", 0.2496, 0.3275, 0.7308]], "relaxed_in": "r²SCAN", "starting_structure": "a calculated one from the Alexandria database"}, "values": {"mean_charges_e": {"Na": 0.87, "La": 1.91, "Tb": 1.96, "S": -1.41}, "mean_basin_volumes_Å3": {"Na": 9.5, "La": 20.7, "Tb": 16.2, "S": 33.9}}, "ground_state": {"method": "r²SCAN", "program": "our DFT code", "energy_above_hull_meV_per_atom": 6, "magnetic_order_without_4f_moments": "none"}, "run_times": {"this_property": ["Our DFT code, r²SCAN single point with Bader charges (12 atoms, 135 k-points): 16 s on 4 vCPUs (AMD EPYC)."]}}